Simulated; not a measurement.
{"formula": "NiCrO4", "space_group": "Cmcm", "property": "electronic permittivity and Born charges", "method": {"name": "HSE06 perturbation theory, with the ions held, on the structure from r²SCAN+U (U = 2.4 eV on Ni and 1 eV on Cr), in its magnetic order", "program": "dft", "known_error": "In our tests of HSE06 on 15 magnetic insulators, beside four in which it gave no value or didn't finish, the electronic permittivity was typically 6% from the measured one, and no crystal's mean error was much over 10%, except in two compounds of Eu, whose values were 20 and 51% too high."}, "notes": ["The indices and the reflectance, at normal incidence, hold well below the gap and above the vibrations, and the polarisability is by Clausius and Mossotti's relation. A single permittivity is a mean over directions, and the single index and the reflectance follow from the mean electronic permittivity. The principal indices are listed lowest first, and the birefringence is their spread.", "Tensors have x along a and y in the plane of a and b, and a Born tensor is that of the atom at its site's listed position, with a row for each direction of the field. An element's sites are numbered in the structure's order.", "The structure's stability wasn't tested in HSE06.", "The remaining notes are on the crystal's structure and ground state.", "In our tests on oxides of divalent Mn or Ni, the gap in r²SCAN with a U was mostly too narrow, by up to 1.8 eV.", "r²SCAN+U can choose the wrong magnetic order, or give one to a crystal that really has none."], "structure": {"cell": {"a": 5.466, "b": 8.211, "c": 6.175}, "sites": [["Ni", "4a", 0, 0, 0], ["Cr", "4c", 0, 0.3576, 0.25], ["O", "8f", 0, 0.2438, 0.0381], ["O", "8g", 0.2541, 0.4745, 0.25]], "relaxed_in": "r²SCAN+U (U = 2.4 eV on Ni and 1 eV on Cr)", "starting_structure": "a measured one from the Crystallography Open Database"}, "values": {"electronic_permittivity": 4.51, "refractive_index": 2.12, "principal_refractive_indices": [2.024, 2.125, 2.215], "birefringence": 0.191, "reflectance_below_the_gap": 0.129, "electronic_polarisability_Å3_per_formula_unit": 8.91, "electronic_permittivity_tensor": [[4.91, 0, 0], [0, 4.52, 0], [0, 0, 4.1]], "born_charges_e": [{"site": "Ni", "mean": 2.44, "tensor": [[2.8, 0, 0], [0, 2.34, -0.97], [0, 0.61, 2.18]]}, {"site": "Cr", "mean": 3.77, "tensor": [[4.32, 0, 0], [0, 3.7, 0], [0, 0, 3.27]]}, {"site": "O1", "mean": -1.26, "tensor": [[-0.43, 0, 0], [0, -1.61, -1.03], [0, -1.3, -1.74]]}, {"site": "O2", "mean": -1.84, "tensor": [[-3.13, -1.41, 0], [-1.41, -1.41, 0], [0, 0, -0.98]]}]}, "ground_state": {"method": "r²SCAN+U", "program": "dft", "energy_above_hull_meV_per_atom": 0, "magnetic_order": "antiferromagnetic"}, "run_times": {"this_property": ["HSE06 single point (24 atoms, 24 k-points, spin-polarised): 34 s on 16 vCPUs (AMD EPYC).", "HSE06 DFPT permittivity and Born charges with their ground state (24 atoms, 24 k-points, spin-polarised): 16 min on 32 vCPUs (AMD EPYC).", "Together these used 8.7 vCPU-hours."]}}